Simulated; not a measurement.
{"material": "amorphous Si₃₁As₂₄Se₄₅", "nominal_atomic_percent": {"As": 24.0, "Se": 45.0, "Si": 31.0}, "how_its_cells_were_made": "A learned potential (a NEP) cooled 6 melts of about 100 atoms (starting temperature 1200 K) at 0.7 K/ps, under 0.3 GPa, and another, PET-MAD, annealed them. VASP, in r²SCAN+rVV10 without spin, then relaxed each glass's atoms and volume at 0 K. The melts were cooled under a load, which was chosen to bring six trial glasses near their measured densities. So fast a quench leaves more disorder than a real glass has, and the composition may really crystallise or unmix.", "cell": "Number 6 of 6. One cell's values scatter about the glass's.", "atoms_in_the_cell": {"As": 24, "Se": 45, "Si": 31}, "structure": {"method": "A learned potential's quench, last relaxed in r²SCAN+rVV10 by our DFT code.", "cubic_cell_side_angstrom": 14.095, "positions_angstrom": {"As": [[10.96, 10.13, 4.67], [6.47, 0.04, 9.71], [8.27, 2.33, 6.98], [5.39, 9.66, 14.02], [7.42, 13.7, 11.93], [8.24, 4.83, 6.75], [12.3, 10.76, 12.41], [4.25, 11.21, 10.57], [9.64, 10.05, 9.61], [11.56, 11.89, 0.36], [11.8, 2.42, 9.37], [8.33, 2.09, 0.66], [7.02, 4.46, 4.54], [1.34, 9.41, 12.29], [5.14, 2.44, 12.58], [8.1, 13.67, 0.94], [6.46, 3.02, 2.06], [3.87, 9.22, 12.02], [2.86, 1.29, 9.56], [13.36, 11.95, 2.06], [0.04, 9.61, 2.11], [3.31, 13.12, 7.87], [5.99, 4.3, 8.99], [0.31, 7.38, 13.3]], "Se": [[4.21, 7.74, 8.56], [13.44, 1.73, 2.45], [14.07, 1.79, 8.77], [2.49, 3.6, 10.19], [7.35, 10.13, 3.84], [8.44, 12.08, 6.69], [1.15, 9.82, 8.62], [2.86, 1.17, 1.97], [5.78, 13.36, 1.5], [0.4, 6.15, 11.23], [3.75, 10.82, 3.13], [10.99, 8.07, 0.87], [0.37, 4.83, 6.6], [0.42, 12.64, 10.51], [1.08, 11.75, 5.31], [1.67, 1.43, 5.52], [1.0, 12.57, 0.47], [4.23, 5.91, 12.06], [7.17, 7.85, 10.73], [0.38, 1.81, 12.56], [10.33, 3.74, 3.36], [6.55, 7.74, 0.76], [1.65, 4.5, 3.15], [8.54, 10.37, 13.27], [7.95, 8.32, 7.0], [11.75, 4.08, 12.91], [10.0, 13.96, 9.19], [4.85, 4.4, 0.95], [4.47, 3.42, 7.3], [12.02, 1.96, 5.96], [8.67, 3.1, 10.93], [12.23, 11.53, 7.49], [5.46, 0.74, 4.86], [11.1, 0.54, 12.79], [9.43, 13.2, 2.95], [3.37, 13.56, 12.55], [11.04, 7.42, 11.34], [1.98, 8.32, 5.27], [11.72, 4.8, 9.2], [9.09, 6.93, 3.67], [2.98, 7.32, 1.72], [4.3, 11.0, 6.82], [5.34, 6.2, 4.32], [11.37, 6.59, 6.27], [13.06, 6.76, 3.23]], "Si": [[5.08, 6.43, 2.04], [0.0, 2.57, 6.64], [12.33, 2.18, 11.75], [7.42, 9.41, 8.99], [12.18, 8.45, 13.01], [10.23, 11.85, 8.18], [9.72, 13.44, 11.37], [1.67, 10.11, 3.82], [5.08, 1.14, 2.64], [2.06, 10.15, 6.6], [1.41, 2.26, 3.38], [11.17, 7.72, 4.3], [13.84, 4.9, 4.39], [10.04, 11.12, 11.68], [9.34, 10.86, 2.97], [4.62, 0.76, 11.04], [12.39, 3.06, 4.01], [4.6, 3.97, 10.88], [9.87, 5.29, 5.09], [7.45, 1.9, 12.5], [6.14, 2.7, 5.91], [1.52, 10.35, 0.38], [4.92, 7.52, 10.69], [8.71, 10.06, 5.68], [2.2, 11.73, 9.39], [12.31, 5.54, 11.24], [7.3, 2.33, 9.22], [3.5, 9.52, 1.3], [5.08, 9.9, 8.75], [1.6, 0.3, 11.33], [10.06, 10.16, 0.87]]}}, "density": {"method": "The volume that VASP's r²SCAN+rVV10 gave after the learned potential's quench.", "known_error": "It was about 4% under the measured density in 32 chalcogenide glasses and films.", "g_per_cm3": 3.69}, "thermal_conductivity": {"method": "Calculated by the harmonic theory of Allen and Feldman, in r²SCAN+rVV10 without spin, by our plane-wave PAW DFT code. That relaxed the cell's atoms again at its volume, to 0.003 eV/Å, and found its force constants by perturbation theory, at 300 eV and Γ. They were interpolated to 4×4×4 wavevectors, with the long-ranged forces of the Born charges. A mode's diffusivity sums its couplings to the others by the heat flux, and we gave that sum's delta function a Gaussian's standard deviation of 0.53 meV, which is four spacings of the lower half of the modes. The modes have Bose–Einstein statistics, and the structure is frozen at every temperature. Anharmonicity, the long free paths of sound waves, any electrons' heat and a film's interfaces are left out.", "known_error": "It usually reads low, and it failed its check on changes. For about 35 chalcogenide glasses and films at room temperature, it gave a median of about 0.75 of the measured value, and 0.6 to 1.15 for eight in ten. Most bulk selenides read about 0.7, as did Ge₂Sb₂Te₅, the best-measured film, while one laboratory's films and two Te-rich glasses mostly read high. It followed the changes among bulk Ge–Ga–Se glasses, but among like tellurides it did worse than assuming none. Other temperatures are unchecked, and many such glasses soften or crystallise below 600 K.", "at_300_k_w_per_m_k": 0.168, "along_x_y_and_z_at_300_k_w_per_m_k": [0.163, 0.156, 0.186], "by_temperature_w_per_m_k": {"100 K": 0.139, "150 K": 0.153, "200 K": 0.161, "250 K": 0.166, "300 K": 0.168, "400 K": 0.172, "500 K": 0.173, "600 K": 0.174}}, "dielectric_response": {"method": "Perturbation theory in r²SCAN+rVV10 by our DFT code, on one shifted k-point, with the ions' part from the harmonic modes at Γ. One soft mode can dominate that part in a cell.", "known_error": "These weren't checked against measurements, and defect levels in a quenched cell's gap can inflate them. In 99 chalcogenide cells the electronic constant was a median 6% above that of a method in VASP, and the static one 9%.", "electronic_dielectric_constant": 7.01, "static_dielectric_constant": 9.18, "mean_born_charges_e": {"As": -0.02, "Se": -1.35, "Si": 1.97}}, "run_times": ["r²SCAN+rVV10 relaxation, perturbation theory with a field and Allen–Feldman sums in our DFT code (100 atoms): 719 s on 16 vCPUs (AMD EPYC)."]}